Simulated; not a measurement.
{"material": "amorphous Si₀.₇Hf₀.₃O₂ on GaAs", "family": "amorphous insulators on silicon, germanium and other cubic channels", "design": {"channel": "GaAs", "host": "Si", "guest": "Hf", "share": 0.3, "nitrogen": 0}, "what": "one periodic stack of amorphous Si₀.₇Hf₀.₃O₂ and GaAs(001), with two interfaces", "formula": "Ga48Hf14As40O106Si33", "method": "A stack is periodic, with two abrupt interfaces on GaAs(001), and has no native oxide, interlayer, hydrogen or fixed charge. Both of the channel's faces end in Ga. The insulator has just enough extra anions to take the electrons of the faces' cut bonds. The insulator was melted and quenched between the faces by the learned potential PET-MAD, with every mass set to 25 u, under restraints that keep the channel whole, its back bonds free of anions, the anions apart and the film unpolarised. Then r²SCAN relaxed it for up to about eight steps at one k-point, with the channel's inner planes held, and lined up the two sides by the potentials at their atoms. The insulator's edges are medians over 6 cells of the glass alone, which PET-MAD quenched and r²SCAN relaxed. They are from PBE0 with 1/ε∞ of exact exchange, in one snapshot of PET-MAD's zero-point and 300 K vibrations. The channel's edges are HSE06's at r²SCAN's lattice, with the valence edge raised as spin–orbit coupling raises r²SCAN's. The code is our DFT code, but for the channel's lattice and spin–orbit shift and the glass's ε∞, which are VASP's.", "check_against_measurements": {"summary": "This method failed its check, against internal photoemission from one group on 12 channels and photoemission from seven groups on silicon. Between channels, a change in the insulator's conduction edge over the channel's valence edge was 0.68 eV off (root mean square), where 0.5 was allowed and predicting no change gives 0.70. A change of insulator was 0.69 eV off for electrons, against 0.64, and 0.87 for holes, against 0.92. Without silica, both were about twice as far off as predicting no change. Against internal photoemission, the conduction edges of insulators other than silica lay 0.5 eV too low on silicon, on average, and 0.5 eV too high on germanium. Barriers for holes were 0.7 eV too high on average, and Al₂O₃'s and HfO₂'s on silicon 0.9 to 2.3 eV too high. Nine of the alloy channels weren't compared, SiGe among them. The channel's gap, which the barrier for electrons subtracts, is unchecked, as are the density, the permittivity and the bonds.", "properties": {}}, "caveats": ["The potential feels no long-range field, and it sets where the ions near the interface end up, and so the interface's dipole. Melting eight pairs again in r²SCAN moved their mean barriers by up to 0.7 eV, and the standard errors leave that out.", "A stack has a gap if r²SCAN gives it over 0.3 eV at its one k-point. The others are averaged in, and the mean is unsound if they are the majority.", "By our own rule, a cell is partly crystallised if its cations' strongest Bragg peak is over half a perfect crystal's. Glassy ones have 0.15 to 0.4 of it, and some lie between.", "The hybrid's gaps of these glasses can miss those of real films by about 2 eV either way. Silica's is 9.9 eV against a measured 8.9 (Afanas'ev and Stesmans, 2000)."], "this_stack": {"electron_barrier_ev": 3.076, "hole_barrier_ev": 4.138, "r2scan_gap_at_one_k_point_ev": 1.819}, "mean_of_all_stacks": {"electron_barrier_ev": 3.045, "hole_barrier_ev": 4.17, "percent_with_a_gap": 100.0}, "partly_crystallised": false, "strongest_bragg_peak_of_the_cations": 0.174, "mean_atom_of_the_channel_faces": {"bonds_to_insulator_anions": 1.938, "bonds_to_insulator_cations": 0.0, "bonds_along_the_face": 0.0, "share_with_under_four_bonds": 0.062}, "largest_force_left_ev_angstrom": 0.109, "quench_ps": 13.8, "structure_from_learned_potential": {"lattice_angstrom": [[11.336, 0.0, 0.0], [0.0, 11.336, 0.0], [0.0, 0.0, 34.076]], "sites_fractional": [["Ga", 0.964, 0.9604, 0.4051], ["Ga", 0.2658, 0.2616, 0.4165], ["Ga", 0.9713, 0.4515, 0.4148], ["Ga", 0.2759, 0.7591, 0.4218], ["Ga", 0.5459, 0.0187, 0.4188], ["Ga", 0.7438, 0.2412, 0.4137], ["Ga", 0.4732, 0.4898, 0.4154], ["Ga", 0.7747, 0.7606, 0.4139], ["As", 0.1202, 0.3583, 0.3727], ["As", 0.3873, 0.1231, 0.3792], ["As", 0.1341, 0.8668, 0.3775], ["As", 0.3737, 0.6307, 0.3731], ["As", 0.6192, 0.3762, 0.3762], ["As", 0.8733, 0.1246, 0.3721], ["As", 0.6309, 0.8725, 0.3746], ["As", 0.8806, 0.6134, 0.3754], ["Ga", 0.9989, 0.2457, 0.3301], ["Ga", 0.2537, 0.0016, 0.3354], ["Ga", 0.0037, 0.7439, 0.3338], ["Ga", 0.2453, 0.4988, 0.3335], ["Ga", 0.499, 0.2489, 0.3335], ["Ga", 0.7462, 0.9975, 0.3315], ["Ga", 0.5008, 0.7522, 0.3326], ["Ga", 0.7479, 0.5007, 0.3335], ["As", 0.125, 0.125, 0.2911], ["As", 0.375, 0.375, 0.2911], ["As", 0.125, 0.625, 0.2911], ["As", 0.375, 0.875, 0.2911], ["As", 0.625, 0.125, 0.2911], ["As", 0.875, 0.375, 0.2911], ["As", 0.625, 0.625, 0.2911], ["As", 0.875, 0.875, 0.2911], ["Ga", 0.0, 0.0, 0.2495], ["Ga", 0.25, 0.25, 0.2495], ["Ga", 0.0, 0.5, 0.2495], ["Ga", 0.25, 0.75, 0.2495], ["Ga", 0.5, 0.0, 0.2495], ["Ga", 0.75, 0.25, 0.2495], ["Ga", 0.5, 0.5, 0.2495], ["Ga", 0.75, 0.75, 0.2495], ["As", 0.125, 0.375, 0.2079], ["As", 0.375, 0.125, 0.2079], ["As", 0.125, 0.875, 0.2079], ["As", 0.375, 0.625, 0.2079], ["As", 0.625, 0.375, 0.2079], ["As", 0.875, 0.125, 0.2079], ["As", 0.625, 0.875, 0.2079], ["As", 0.875, 0.625, 0.2079], ["Ga", 0.0, 0.25, 0.1663], ["Ga", 0.25, 0.0, 0.1663], ["Ga", 0.0, 0.75, 0.1663], ["Ga", 0.25, 0.5, 0.1663], ["Ga", 0.5, 0.25, 0.1663], ["Ga", 0.75, 0.0, 0.1663], ["Ga", 0.5, 0.75, 0.1663], ["Ga", 0.75, 0.5, 0.1663], ["As", 0.125, 0.125, 0.1248], ["As", 0.375, 0.375, 0.1248], ["As", 0.125, 0.625, 0.1248], ["As", 0.375, 0.875, 0.1248], ["As", 0.625, 0.125, 0.1248], ["As", 0.875, 0.375, 0.1248], ["As", 0.625, 0.625, 0.1248], ["As", 0.875, 0.875, 0.1248], ["Ga", 0.9998, 0.0009, 0.0808], ["Ga", 0.2432, 0.2653, 0.0805], ["Ga", 0.005, 0.4966, 0.0806], ["Ga", 0.2453, 0.7551, 0.0814], ["Ga", 0.4864, 0.0124, 0.0855], ["Ga", 0.7534, 0.2525, 0.0814], ["Ga", 0.498, 0.4988, 0.0826], ["Ga", 0.7502, 0.7519, 0.0874], ["As", 0.1284, 0.3871, 0.0313], ["As", 0.3689, 0.1376, 0.0417], ["As", 0.12, 0.8774, 0.0352], ["As", 0.3851, 0.6388, 0.0423], ["As", 0.6221, 0.3719, 0.0392], ["As", 0.8855, 0.1361, 0.0372], ["As", 0.6233, 0.8858, 0.0528], ["As", 0.8779, 0.6375, 0.0467], ["Ga", 0.0315, 0.2267, 0.9863], ["Ga", 0.2439, 0.0192, 0.9976], ["Ga", 0.9521, 0.7797, 0.9969], ["Ga", 0.2699, 0.5362, 0.994], ["Ga", 0.5226, 0.2191, 0.9972], ["Ga", 0.7424, 0.0012, 0.0101], ["Ga", 0.5371, 0.7527, 0.0064], ["Ga", 0.7333, 0.5327, 0.0095], ["Si", 0.2116, 0.7386, 0.9249], ["Hf", 0.8209, 0.4123, 0.8436], ["O", 0.7447, 0.2395, 0.5012], ["O", 0.5397, 0.4212, 0.792], ["O", 0.7423, 0.4055, 0.9081], ["O", 0.9117, 0.587, 0.6393], ["O", 0.8491, 0.1098, 0.6403], ["Si", 0.5102, 0.9841, 0.9539], ["O", 0.6599, 0.0129, 0.5566], ["O", 0.2434, 0.6729, 0.4646], ["O", 0.494, 0.2606, 0.6511], ["O", 0.912, 0.6875, 0.8658], ["Si", 0.6467, 0.9167, 0.5917], ["O", 0.9418, 0.2943, 0.9479], ["O", 0.3242, 0.459, 0.5955], ["Si", 0.9655, 0.7711, 0.7162], ["Hf", 0.734, 0.7812, 0.9398], ["O", 0.8456, 0.705, 0.7303], ["O", 0.8355, 0.4807, 0.9734], ["Si", 0.9796, 0.2953, 0.5478], ["Si", 0.5997, 0.3448, 0.6358], ["Hf", 0.4476, 0.6408, 0.6981], ["O", 0.5684, 0.8506, 0.958], ["O", 0.413, 0.4671, 0.6999], ["O", 0.7153, 0.4674, 0.4862], ["Si", 0.1721, 0.8522, 0.6329], ["Hf", 0.6385, 0.104, 0.5058], ["O", 0.4361, 0.6076, 0.7621], ["O", 0.072, 0.8141, 0.7454], ["O", 0.0677, 0.281, 0.7665], ["O", 0.8886, 0.2133, 0.5726], ["Hf", 0.1326, 0.0094, 0.9071], ["Si", 0.5642, 0.9145, 0.6893], ["Si", 0.3788, 0.0974, 0.5397], ["O", 0.823, 0.8803, 0.9832], ["O", 0.5081, 0.5438, 0.4642], ["O", 0.2254, 0.3873, 0.5127], ["O", 0.9258, 0.88, 0.6885], ["Si", 0.0019, 0.4104, 0.7613], ["O", 0.7228, 0.2967, 0.8167], ["Si", 0.3729, 0.2042, 0.6693], ["O", 0.0389, 0.6731, 0.6923], ["O", 0.2656, 0.1807, 0.5422], ["O", 0.2963, 0.414, 0.7775], ["O", 0.2424, 0.6798, 0.8176], ["Hf", 0.8968, 0.8595, 0.8551], ["O", 0.898, 0.3334, 0.6395], ["Si", 0.8072, 0.3622, 0.4892], ["O", 0.1847, 0.8704, 0.6796], ["O", 0.547, 0.9682, 0.4736], ["O", 0.2573, 0.2525, 0.6468], ["O", 0.0919, 0.5185, 0.7572], ["O", 0.5085, 0.2251, 0.8403], ["O", 0.6571, 0.6607, 0.9874], ["Si", 0.5261, 0.7142, 0.5428], ["Si", 0.4389, 0.5387, 0.6037], ["O", 0.6994, 0.0508, 0.7763], ["O", 0.4622, 0.7156, 0.837], ["O", 0.6908, 0.2613, 0.6106], ["Si", 0.0729, 0.1526, 0.7878], ["Si", 0.638, 0.5853, 0.4791], ["O", 0.3708, 0.8773, 0.4412], ["O", 0.0696, 0.3572, 0.5772], ["O", 0.6959, 0.6693, 0.4472], ["Si", 0.9702, 0.6385, 0.9058], ["O", 0.9152, 0.4118, 0.723], ["O", 0.2216, 0.2025, 0.4636], ["O", 0.2668, 0.689, 0.7211], ["O", 0.6901, 0.6401, 0.9107], ["O", 0.1241, 0.5024, 0.6506], ["O", 0.9497, 0.0854, 0.7722], ["O", 0.4961, 0.2593, 0.9449], ["O", 0.9801, 0.0957, 0.9045], ["O", 0.7756, 0.8803, 0.896], ["O", 0.3302, 0.4121, 0.4311], ["Si", 0.8692, 0.4089, 0.9356], ["Hf", 0.8433, 0.4581, 0.6736], ["Si", 0.4262, 0.3837, 0.9325], ["O", 0.562, 0.0397, 0.7127], ["Si", 0.5853, 0.2923, 0.8078], ["O", 0.1193, 0.7208, 0.6224], ["O", 0.4889, 0.169, 0.5204], ["O", 0.6784, 0.4041, 0.6704], ["O", 0.8462, 0.0691, 0.8407], ["Hf", 0.4205, 0.1702, 0.8878], ["O", 0.3491, 0.3307, 0.8974], ["O", 0.553, 0.9464, 0.6344], ["O", 0.3134, 0.9025, 0.8242], ["O", 0.5194, 0.4806, 0.9151], ["O", 0.058, 0.1634, 0.835], ["O", 0.1592, 0.8644, 0.9405], ["O", 0.9152, 0.71, 0.9447], ["Si", 0.83, 0.2305, 0.6159], ["Si", 0.5664, 0.0795, 0.7589], ["O", 0.0714, 0.9418, 0.6166], ["O", 0.5163, 0.0377, 0.9107], ["O", 0.136, 0.1077, 0.9669], ["O", 0.5596, 0.2248, 0.7643], ["O", 0.4581, 0.8258, 0.6922], ["O", 0.3728, 0.0621, 0.6597], ["O", 0.4488, 0.6149, 0.5634], ["Si", 0.3282, 0.7681, 0.842], ["O", 0.9227, 0.44, 0.8], ["Hf", 0.2478, 0.5794, 0.7707], ["O", 0.5727, 0.8069, 0.5753], ["O", 0.3666, 0.2231, 0.7157], ["O", 0.42, 0.0521, 0.5827], ["Si", 0.0483, 0.6215, 0.6487], ["O", 0.6013, 0.0692, 0.9825], ["O", 0.7711, 0.8832, 0.6104], ["O", 0.5509, 0.4486, 0.6075], ["O", 0.1094, 0.6554, 0.906], ["O", 0.0568, 0.9083, 0.8663], ["O", 0.3466, 0.9858, 0.5119], ["O", 0.6606, 0.5166, 0.8497], ["O", 0.8515, 0.887, 0.7991], ["O", 0.363, 0.4267, 0.9713], ["O", 0.9076, 0.3909, 0.521], ["O", 0.2864, 0.9044, 0.7475], ["Hf", 0.5548, 0.6099, 0.8042], ["O", 0.2651, 0.6624, 0.9603], ["Si", 0.1925, 0.2489, 0.5075], ["Si", 0.3092, 0.9857, 0.7852], ["O", 0.6597, 0.7153, 0.7747], ["Si", 0.9438, 0.1542, 0.8639], ["O", 0.6358, 0.6539, 0.5208], ["O", 0.4296, 0.6264, 0.6404], ["O", 0.8696, 0.8748, 0.4348], ["O", 0.2017, 0.0846, 0.7835], ["Si", 0.4227, 0.8971, 0.4847], ["Hf", 0.4227, 0.365, 0.7445], ["O", 0.8979, 0.2849, 0.8704], ["Si", 0.7034, 0.7277, 0.7294], ["Si", 0.6464, 0.5137, 0.8982], ["O", 0.0678, 0.4881, 0.4543], ["O", 0.4469, 0.0336, 0.7807], ["Si", 0.2024, 0.8184, 0.7232], ["O", 0.941, 0.4967, 0.9046], ["O", 0.4481, 0.781, 0.5099], ["O", 0.3013, 0.7701, 0.8889], ["O", 0.2721, 0.0862, 0.8848], ["O", 0.6273, 0.6334, 0.7044], ["O", 0.0544, 0.2184, 0.5162], ["O", 0.6519, 0.1318, 0.441], ["Hf", 0.19, 0.3822, 0.6171], ["Si", 0.4035, 0.981, 0.6231], ["O", 0.6851, 0.854, 0.705], ["Hf", 0.909, 0.9515, 0.6377], ["O", 0.3051, 0.8798, 0.6155], ["Si", 0.8335, 0.0271, 0.7938], ["Hf", 0.2272, 0.5035, 0.4701], ["O", 0.8557, 0.3431, 0.4424], ["O", 0.3771, 0.975, 0.9696]]}, "structure_after_r2scan": {"lattice_angstrom": [[11.336, 0.0, 0.0], [0.0, 11.336, 0.0], [0.0, 0.0, 34.076]], "sites_fractional": [["Ga", 0.9651, 0.9574, 0.4056], ["Ga", 0.2637, 0.2578, 0.4162], ["Ga", 0.9715, 0.4449, 0.4151], ["Ga", 0.2751, 0.7523, 0.4216], ["Ga", 0.5455, 0.0138, 0.4188], ["Ga", 0.7441, 0.2344, 0.4133], ["Ga", 0.4726, 0.4834, 0.4156], ["Ga", 0.7714, 0.7608, 0.4155], ["As", 0.1203, 0.3567, 0.3722], ["As", 0.3875, 0.1204, 0.3796], ["As", 0.1339, 0.8638, 0.3777], ["As", 0.3752, 0.6262, 0.3732], ["As", 0.6195, 0.3721, 0.3766], ["As", 0.8746, 0.1205, 0.3718], ["As", 0.6314, 0.8708, 0.374], ["As", 0.8778, 0.6105, 0.3777], ["Ga", 0.9976, 0.2444, 0.33], ["Ga", 0.2528, 0.0003, 0.3355], ["Ga", 0.0006, 0.7416, 0.3345], ["Ga", 0.2453, 0.498, 0.3334], ["Ga", 0.4982, 0.2472, 0.3335], ["Ga", 0.7457, 0.9963, 0.3312], ["Ga", 0.5004, 0.7508, 0.3326], ["Ga", 0.7471, 0.4995, 0.334], ["As", 0.125, 0.125, 0.2911], ["As", 0.375, 0.375, 0.2911], ["As", 0.125, 0.625, 0.2911], ["As", 0.375, 0.875, 0.2911], ["As", 0.625, 0.125, 0.2911], ["As", 0.875, 0.375, 0.2911], ["As", 0.625, 0.625, 0.2911], ["As", 0.875, 0.875, 0.2911], ["Ga", 0.0, 0.0, 0.2495], ["Ga", 0.25, 0.25, 0.2495], ["Ga", 0.0, 0.5, 0.2495], ["Ga", 0.25, 0.75, 0.2495], ["Ga", 0.5, 0.0, 0.2495], ["Ga", 0.75, 0.25, 0.2495], ["Ga", 0.5, 0.5, 0.2495], ["Ga", 0.75, 0.75, 0.2495], ["As", 0.125, 0.375, 0.2079], ["As", 0.375, 0.125, 0.2079], ["As", 0.125, 0.875, 0.2079], ["As", 0.375, 0.625, 0.2079], ["As", 0.625, 0.375, 0.2079], ["As", 0.875, 0.125, 0.2079], ["As", 0.625, 0.875, 0.2079], ["As", 0.875, 0.625, 0.2079], ["Ga", 0.0, 0.25, 0.1663], ["Ga", 0.25, 0.0, 0.1663], ["Ga", 0.0, 0.75, 0.1663], ["Ga", 0.25, 0.5, 0.1663], ["Ga", 0.5, 0.25, 0.1663], ["Ga", 0.75, 0.0, 0.1663], ["Ga", 0.5, 0.75, 0.1663], ["Ga", 0.75, 0.5, 0.1663], ["As", 0.125, 0.125, 0.1248], ["As", 0.375, 0.375, 0.1248], ["As", 0.125, 0.625, 0.1248], ["As", 0.375, 0.875, 0.1248], ["As", 0.625, 0.125, 0.1248], ["As", 0.875, 0.375, 0.1248], ["As", 0.625, 0.625, 0.1248], ["As", 0.875, 0.875, 0.1248], ["Ga", 0.9993, 0.0005, 0.0807], ["Ga", 0.2421, 0.2658, 0.0802], ["Ga", 0.0052, 0.4956, 0.0805], ["Ga", 0.2445, 0.755, 0.0815], ["Ga", 0.486, 0.0122, 0.0854], ["Ga", 0.7524, 0.2525, 0.0814], ["Ga", 0.4974, 0.4981, 0.0827], ["Ga", 0.7501, 0.7517, 0.0871], ["As", 0.1259, 0.3848, 0.0305], ["As", 0.3667, 0.1357, 0.0416], ["As", 0.1173, 0.8743, 0.035], ["As", 0.3834, 0.6377, 0.0423], ["As", 0.6185, 0.3692, 0.0393], ["As", 0.8831, 0.1339, 0.0372], ["As", 0.6204, 0.8831, 0.0523], ["As", 0.8767, 0.6348, 0.0463], ["Ga", 0.026, 0.22, 0.9857], ["Ga", 0.2417, 0.0156, 0.9977], ["Ga", 0.949, 0.7762, 0.9966], ["Ga", 0.2696, 0.5328, 0.994], ["Ga", 0.5201, 0.215, 0.9972], ["Ga", 0.7407, 0.9976, 0.0097], ["Ga", 0.5339, 0.7504, 0.0059], ["Ga", 0.7299, 0.5296, 0.0099], ["Si", 0.2091, 0.7321, 0.9243], ["Hf", 0.8109, 0.4003, 0.8416], ["O", 0.7245, 0.2522, 0.5001], ["O", 0.5308, 0.4103, 0.7898], ["O", 0.7401, 0.4006, 0.906], ["O", 0.9009, 0.5754, 0.6386], ["O", 0.8474, 0.0974, 0.6373], ["Si", 0.5086, 0.9818, 0.9537], ["O", 0.6541, 0.0051, 0.5558], ["O", 0.2443, 0.6657, 0.4646], ["O", 0.4822, 0.2427, 0.6489], ["O", 0.908, 0.6781, 0.8662], ["Si", 0.6404, 0.9069, 0.5901], ["O", 0.934, 0.2851, 0.9475], ["O", 0.3084, 0.4559, 0.5973], ["Si", 0.9589, 0.764, 0.7154], ["Hf", 0.7308, 0.7748, 0.9396], ["O", 0.8401, 0.7003, 0.7312], ["O", 0.8246, 0.4694, 0.9733], ["Si", 0.9723, 0.2881, 0.5464], ["Si", 0.587, 0.3267, 0.6328], ["Hf", 0.445, 0.6275, 0.697], ["O", 0.5672, 0.8485, 0.9576], ["O", 0.4055, 0.4543, 0.6992], ["O", 0.7376, 0.4841, 0.4777], ["Si", 0.1659, 0.8321, 0.6306], ["Hf", 0.6341, 0.103, 0.5052], ["O", 0.4272, 0.5987, 0.7606], ["O", 0.0686, 0.8039, 0.7439], ["O", 0.0572, 0.2683, 0.763], ["O", 0.8786, 0.2043, 0.5697], ["Hf", 0.1274, 0.0025, 0.9071], ["Si", 0.5573, 0.9021, 0.6874], ["Si", 0.3723, 0.0846, 0.5385], ["O", 0.8211, 0.8762, 0.983], ["O", 0.514, 0.5311, 0.4644], ["O", 0.2226, 0.3779, 0.5134], ["O", 0.9197, 0.8737, 0.6879], ["Si", 0.9907, 0.3976, 0.7584], ["O", 0.7125, 0.2846, 0.8156], ["Si", 0.3611, 0.1874, 0.6673], ["O", 0.0283, 0.6644, 0.6912], ["O", 0.2578, 0.1663, 0.541], ["O", 0.2882, 0.4025, 0.7754], ["O", 0.2345, 0.6655, 0.8158], ["Hf", 0.8918, 0.8494, 0.8546], ["O", 0.8835, 0.3227, 0.6372], ["Si", 0.8043, 0.3635, 0.487], ["O", 0.178, 0.8567, 0.6771], ["O", 0.5466, 0.9644, 0.4738], ["O", 0.2456, 0.2373, 0.6453], ["O", 0.0816, 0.5057, 0.7556], ["O", 0.4975, 0.2178, 0.8388], ["O", 0.6535, 0.6573, 0.9876], ["Si", 0.5226, 0.7012, 0.5423], ["Si", 0.4309, 0.5259, 0.6021], ["O", 0.6907, 0.0381, 0.7756], ["O", 0.4537, 0.7046, 0.8354], ["O", 0.6797, 0.2416, 0.6088], ["Si", 0.064, 0.1407, 0.785], ["Si", 0.639, 0.5873, 0.4782], ["O", 0.374, 0.8689, 0.4401], ["O", 0.0594, 0.348, 0.5772], ["O", 0.6753, 0.6954, 0.4509], ["Si", 0.9668, 0.6304, 0.9064], ["O", 0.9027, 0.4004, 0.7205], ["O", 0.2184, 0.1957, 0.4629], ["O", 0.2594, 0.6756, 0.7187], ["O", 0.6861, 0.6336, 0.9101], ["O", 0.1085, 0.4834, 0.6533], ["O", 0.9404, 0.0727, 0.7702], ["O", 0.492, 0.2533, 0.9447], ["O", 0.9768, 0.0905, 0.9029], ["O", 0.7732, 0.8734, 0.8958], ["O", 0.3304, 0.4058, 0.4319], ["Si", 0.8636, 0.4012, 0.9352], ["Hf", 0.828, 0.446, 0.6714], ["Si", 0.4225, 0.3779, 0.9326], ["O", 0.5538, 0.0265, 0.7114], ["Si", 0.5753, 0.2817, 0.8059], ["O", 0.1169, 0.6982, 0.6221], ["O", 0.482, 0.1591, 0.5202], ["O", 0.6636, 0.3897, 0.6672], ["O", 0.8407, 0.06, 0.8393], ["Hf", 0.4142, 0.1654, 0.8876], ["O", 0.3428, 0.3255, 0.898], ["O", 0.5451, 0.9343, 0.6334], ["O", 0.3026, 0.8893, 0.8215], ["O", 0.517, 0.4726, 0.9146], ["O", 0.0508, 0.1545, 0.8321], ["O", 0.1575, 0.8577, 0.9404], ["O", 0.9108, 0.7024, 0.9451], ["Si", 0.8205, 0.2176, 0.6132], ["Si", 0.5585, 0.0665, 0.7576], ["O", 0.0632, 0.9185, 0.6137], ["O", 0.5117, 0.0346, 0.9103], ["O", 0.1315, 0.101, 0.9668], ["O", 0.5512, 0.2119, 0.7628], ["O", 0.4529, 0.8114, 0.6911], ["O", 0.3609, 0.045, 0.6582], ["O", 0.4389, 0.6058, 0.5626], ["Si", 0.319, 0.7562, 0.8399], ["O", 0.9112, 0.4247, 0.7973], ["Hf", 0.238, 0.5669, 0.7683], ["O", 0.5667, 0.7961, 0.5746], ["O", 0.3562, 0.2077, 0.7138], ["O", 0.411, 0.0389, 0.5818], ["Si", 0.0381, 0.6056, 0.6487], ["O", 0.5994, 0.0664, 0.9824], ["O", 0.7633, 0.8718, 0.6099], ["O", 0.5362, 0.4274, 0.6035], ["O", 0.1057, 0.6483, 0.9069], ["O", 0.0505, 0.899, 0.8669], ["O", 0.3444, 0.9713, 0.5111], ["O", 0.6531, 0.5093, 0.8482], ["O", 0.844, 0.8757, 0.7986], ["O", 0.3636, 0.422, 0.9722], ["O", 0.9014, 0.3856, 0.5205], ["O", 0.2823, 0.8923, 0.7445], ["Hf", 0.5456, 0.6002, 0.8023], ["O", 0.267, 0.6576, 0.9595], ["Si", 0.188, 0.2407, 0.5068], ["Si", 0.3007, 0.9733, 0.7826], ["O", 0.6504, 0.7074, 0.7737], ["Si", 0.9389, 0.146, 0.8619], ["O", 0.6331, 0.6335, 0.5233], ["O", 0.4346, 0.6115, 0.6395], ["O", 0.8687, 0.8746, 0.4353], ["O", 0.1925, 0.0715, 0.7806], ["Si", 0.4252, 0.8873, 0.4836], ["Hf", 0.413, 0.3491, 0.7425], ["O", 0.892, 0.2766, 0.8685], ["Si", 0.6979, 0.7181, 0.7287], ["Si", 0.6425, 0.508, 0.8968], ["O", 0.0693, 0.4799, 0.4546], ["O", 0.4385, 0.0218, 0.7793], ["Si", 0.1973, 0.8062, 0.7206], ["O", 0.9416, 0.4888, 0.9066], ["O", 0.4534, 0.7695, 0.5077], ["O", 0.2943, 0.7617, 0.8869], ["O", 0.2675, 0.079, 0.885], ["O", 0.6255, 0.6191, 0.7042], ["O", 0.0489, 0.2119, 0.5152], ["O", 0.6526, 0.1259, 0.4411], ["Hf", 0.1779, 0.3706, 0.6175], ["Si", 0.3947, 0.9653, 0.6215], ["O", 0.6782, 0.8422, 0.7034], ["Hf", 0.9036, 0.9381, 0.636], ["O", 0.2993, 0.8612, 0.6136], ["Si", 0.8254, 0.0154, 0.7927], ["Hf", 0.2278, 0.4964, 0.4709], ["O", 0.8593, 0.3306, 0.4421], ["O", 0.3764, 0.9727, 0.9704]]}, "definitions": "The barrier for holes is the channel's valence edge less the insulator's, and that for electrons is the insulator's conduction edge less the channel's. By our own rule, the glass's valence edge passes over one filled level for every 20 anions, which in oxides usually puts it 0.2 to 0.7 eV under the highest, and with nitrogen can put it further. Its conduction edge passes over up to as many empty levels that are spread over fewer than ten atoms.", "run_times": ["r²SCAN and HSE06 on the channel's crystal in our DFT code (8 atoms): 46 s on 16 vCPUs (Intel Xeon).", "melt, quench and vibrations of the glass with PET-MAD, 6 runs (111 atoms): 2,100 to 2,562 s each on 4 vCPUs (AMD EPYC).", "r²SCAN relaxation of the glass in our DFT code, 6 runs (111 atoms): 136 to 384 s each on 16 vCPUs (AMD EPYC, Intel Xeon).", "levels of the glass in our DFT code, once with HSE06 and twice with dielectric-dependent PBE0, 6 runs (111 atoms): 381 to 595 s each on 16 vCPUs (AMD EPYC, Intel Xeon).", "melt and quench of the insulator on the channel with PET-MAD, 10 runs (241 atoms): 856 to 1,447 s each on 16 vCPUs (AMD EPYC, Intel Xeon).", "r²SCAN relaxation of the stack in our DFT code, 10 runs (241 atoms): 224 to 733 s each on 16 vCPUs (AMD EPYC, Intel Xeon)."]}